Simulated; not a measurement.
{"formula": "Li3VO4", "space_group": "Pnma", "property": "relaxed structure and formation energy", "method": {"name": "r²SCAN", "program": "dft", "known_error": "On oxides and halides in our tests, it missed measured formation enthalpies by 0.07 eV per atom and volumes by 1% on average. Its competing phases and elements may have used any of our builds. Put on one zero, their energies agreed within 0.13 meV per atom in nine of ten, but about one magnetic run in fifty ended in another state."}, "notes": ["A learned potential took the relaxation's first steps, and DFT finished it. No distortion of lower symmetry was looked for, except any that an order of spins or orbitals brings, so the crystal may be unstable against one.", "The hull is built from a list of measured and predicted phases of these elements, in the same method. Most of those were relaxed by a learned potential and then loosely by DFT, which in a few left the potential's cell as it was.", "In our tests the cohesive energies of 22 transition metals missed by 0.4 eV per atom on average, and a compound carries its elements' errors in proportion.", "A label such as Li1 counts that element's sites, in the structure's order.", "The formation energy is relative to bcc Li, bcc V and O₂ molecules.", "In a chromate or an alkali metal's vanadate, the gap in r²SCAN can be too wide, as four were by 15 to 23% in our tests."], "values": {"formation_energy_eV_per_atom": -2.549, "energy_above_hull_meV_per_atom": 5, "cohesive_energy_eV_per_atom": 5.14, "band_gap_eV": 4.35, "gap_is_direct": true, "least_direct_gap_eV": 4.35, "density_g_per_cm3": 2.63, "volume_Å3_per_atom": 10.73, "magnetic_order": "none", "dimensions_of_bonding": 3, "is_polar": false, "nearest_neighbours_Å": {"V–O": 1.71, "Li–O": 1.94}, "neighbours": {"Li1": "4 O (1 at 1.94, 2 at 1.96 and 1 at 2.02 Å) [LiO₄, with angles of 94, 108, 114 and 126°]", "Li2": "4 O (2 at 1.94, 1 at 1.95 and 1 at 2.00 Å) [LiO₄ tetrahedron, angles 95 to 117°]", "V": "4 O (3 at 1.71 and 1 at 1.72 Å) [VO₄ tetrahedron]", "O1": "1 V at 1.71 Å and 3 Li (2 at 1.95 and 1 at 2.02 Å)", "O2": "1 V at 1.72 Å and 3 Li at 1.94 Å", "O3": "1 V at 1.71 Å and 3 Li (1 at 1.94, 1 at 1.96 and 1 at 2.00 Å)"}, "shortest_distances_of_other_pairs_Å": {"Li–Li": 2.68, "Li–V": 3.05}, "lowest_mixture_of_other_formulas": [{"formula": "Li5VO5", "space_group": "C2/c", "share_of_atoms": 0.688, "formation_energy_eV_per_atom": -2.341, "structure_is_by_analogy": true}, {"formula": "LiVO3", "space_group": "C2/c", "share_of_atoms": 0.312, "formation_energy_eV_per_atom": -2.531, "structure_is_from": "the Materials Project"}], "energy_above_that_mixture_meV_per_atom": -149}, "measured": ["Measured on Li3VO4 (Pmn21): optical gap 3.87 eV (single crystal, UV-visible transmission edge).", "Measured on Li3VO4 (Pmn21): volume 10.65 Å³/atom (diffraction)."], "structure": {"cell": {"a": 10.795, "b": 6.294, "c": 5.052}, "sites": [["Li", "4c", 0.079, 0.25, 0.1931], ["Li", "8d", 0.1665, 0.5042, 0.812], ["V", "4c", 0.4141, 0.25, 0.8169], ["O", "4c", 0.0635, 0.25, 0.7942], ["O", "4c", 0.4137, 0.25, 0.157], ["O", "8d", 0.1616, 0.5275, 0.2073]], "relaxed_in": "r²SCAN", "before_relaxation": {"source": "a calculated one from the Materials Project", "space_group": "Pnma", "cell": {"a": 10.802, "b": 6.288, "c": 5.048}, "sites": [["Li", "4c", 0.0777, 0.25, 0.1904], ["Li", "8d", 0.1676, 0.504, 0.8131], ["V", "4c", 0.4145, 0.25, 0.8176], ["O", "4c", 0.0649, 0.25, 0.7927], ["O", "4c", 0.4131, 0.25, 0.1597], ["O", "8d", 0.1614, 0.5262, 0.2065]]}}, "notes_on_the_results": {"notes": ["Through its 4 O, Li1 shares edges with 2 Li, and corners with 4 Li (Li–O–Li 105 to 111°) and 4 V. Through its 4 O, Li2 shares an edge with 1 Li, and corners with 6 Li (Li–O–Li 104 to 111°) and 4 V. Through its 4 O, V shares corners with 12 Li.", "The crystal lies 5 meV per atom above another structure of this formula, a measured one (COD 1528868) in space group Pmn2_1. That structure has a formation energy of −2.554 eV per atom and 10.5 Å³ per atom, and is listed with 16 atoms in its primitive cell. On its own mesh of k-points, that structure's gap is 4.5 eV in r²SCAN.", "The relaxed crystal is itself among the listed phases, one from the Materials Project, and the Materials Project or the COD lists a sample in its space group.", "No moments survive from a start with parallel spins.", "The band gap is direct, at a point near k = (0.06, 0.37, 0.43). The valence bands are as high at Γ, to within 0.01 eV. The conduction bands are as low at a point near k = (0.11, 0.27, 0.47), to within 0.01 eV. Here k is in the reciprocal axes of the conventional cell."]}, "run_times": {"relaxation_and_ground_state": ["The learned potential PET-OMat, first guess at the structure, which DFT may not use (32 atoms): 14 s on 4 vCPUs (AMD EPYC).", "r²SCAN single point (32 atoms, 36 k-points, spin-polarised): 27 s on 4 vCPUs (AMD EPYC).", "r²SCAN single point (32 atoms, 120 k-points): 11 s on 16 vCPUs (AMD EPYC).", "r²SCAN relaxation (32 atoms, 36 k-points, 5 steps): 12 s on 16 vCPUs (AMD EPYC).", "r²SCAN single point with band energies, 2 runs (32 atoms, 36 k-points): 12 s (bands at 29 k-points) and 17 s (bands at 67 k-points) on 16 vCPUs (AMD EPYC).", "Together these used 17 vCPU-minutes."]}}